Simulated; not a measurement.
{"fragment": "Ti(C2H4)CpCl2", "formula": "TiC7H9Cl2", "abbreviations": {"Cp": "cyclopentadienyl, C5H5"}, "face": "Al₃Ti(110)", "about": "Part of a network of reactions for the thermal atomic layer deposition of Al3Ti on itself. The slab was cut from the crystal at rev-vdW-DF2's lattice (a = 3.833, c = 8.610 Å), and is 8.1 Å thick, with its lowest 57% of atoms held and Al outermost. In rev-vdW-DF2 it had the lowest surface energy of 23 endings of 9 low-index faces that aren't polar, each in its smallest cell, at chemical potentials midway between those of the film's equilibria with its two neighbouring solids. In rev-vdW-DF2's tests of this slab with Cl, CO and an adatom, a finer k-mesh than the energies' moved an energy of adsorption by up to 0.03 eV (1.9%), a wider cell (where the site was the same) by 0.007 eV (0.5%), and more held layers by 0.07 eV (4.5%), where the percentages are of those energies' mean size.", "method": "Plane-wave PAW DFT. rev-vdW-DF2 made the structures and vibrations, from starts that learned potentials proposed, and r²SCAN+rVV10, optB88-vdW and RPBE are single points on those structures. optB88-vdW is close kin to rev-vdW-DF2, so their agreement shows little, and RPBE has no dispersion, so it binds large fragments too weakly. A star marks what is adsorbed. Each fragment is alone in its cell on a clean face, where a film that grows is crowded and rough. Energies are electronic, with no zero-point energy unless they say so. The slab is Al88Ti24, with its lowest 64 atoms held, in a cell of 1.87 nm² by 27.5 Å, with a dipole correction. Its k-mesh is 2×2 shifted for structures and 2×2 shifted for energies, which are extrapolated from a Gaussian smearing of 0.2 eV. Each energy had a search for lower electronic states. rev-vdW-DF2's also tested for a magnet, and the other methods have spin only where it found one. Free molecules and solids were relaxed in rev-vdW-DF2 too, in cells and meshes of their own, and each method has one cutoff for them and the slab. Atoms count as bonded within 1.22 times the sum of their covalent radii plus 0.1 Å, and hollows of different stacking aren't told apart. Wavenumbers are with the slab held still, so by the reduced mass the stretch of a bond to one of its atoms is too low, by up to about half where that atom is much the lighter.", "search": "The learned potential PET-MAD relaxed 112 starts, which were made by docking it at random sites. It then tried 96 changes to the lowest. Another learned potential relaxed 144 more starts. DFT relaxed 5 of the proposed structures. Its state came from none of those searches' starts, but from a second search or a saddle's descent.", "known_errors": ["Against 9 binding energies of H, O and small molecules on Ru, Rh and Ir, derived from measurements, the mean absolute error was 0.33 eV (29% of the mean size) in rev-vdW-DF2, 0.49 (43%) in r²SCAN+rVV10, 0.33 (29%) in optB88-vdW and 0.29 (25%) in RPBE. In rev-vdW-DF2, all of them were too strong. RPBE's error is mostly that of NH₃ and two alkanes, which it binds too weakly or not at all. In rev-vdW-DF2, 7 differences between them of over 0.2 eV (0.61 on average) were 25% off, and 100% had the right sign. So rev-vdW-DF2 missed our pass mark (0.2 eV and 25%, with differences under 50% off and 85% right in sign). Trends between faces are barely tested. No measured case had a halogen, a precursor or a large ligand, or was on Mo or a compound.", "In all 26 whole reactions that were checked against tabulated enthalpies (of metal halides, carbonyls and RuO₄), all four methods put the way from the gaseous precursor to the film too far uphill, by a mean 1.6 to 1.9 eV a molecule (47% to 57% of the mean size). Their spread doesn't show this error, and how it's shared among the steps is unknown.", "A random 75 early fragments were searched again, about three times as hard and from another seed. In rev-vdW-DF2 that found a state over 0.1 eV lower (3% of a mean formation energy) in 6 of them, by at most 0.8 eV. The larger ones among them had had about 50 to 65 starts on PET-MAD, where later ones have 112."], "first_starts_that_became_something_else_on_PET-MAD": {"Ti(C2H4)CpCl* + Cl*": 13, "TiCpCl* + C2H4* + Cl*": 1, "TiCpCl2* + C2H4*": 1}, "formation_energy_eV": {"reaction": "Ti(solid) + 7 CH4(g) + 2 HCl(g) → Ti(C2H4)CpCl2* + 10.5 H2(g)", "rev-vdW-DF2": 3.22, "r²SCAN+rVV10": 3.9, "optB88-vdW": 2.96, "RPBE": 6.07, "range": "3.11 eV, 77% of their mean size (0.94 eV without RPBE)", "signs": "agree"}, "in_rev-vdW-DF2": {"bonded": "Ti to 4 Al and 1 Ti; C to 1 Al (×3); Cl to 1 Al (×2)", "bonds_to_the_slab_Å": {"Ti1–Ti(s)": [2.68], "Ti1–Al(s)": [2.71, 2.84, 2.98, 3.05], "C2–Al(s)": [2.12], "C5–Al(s)": [2.06], "C14–Al(s)": [2.24], "Cl18–Al(s)": [2.38], "Cl19–Al(s)": [2.38]}, "own_bonds_Å": {"Ti1–C2": 2.38, "C2–C5": 1.54, "C8–C10": 1.43, "C10–C12": 1.38, "Ti1–C14": 2.62, "C12–C14": 1.47, "C8–C16": 1.4, "C14–C16": 1.47, "Ti1–Cl18": 2.44, "Ti1–Cl19": 2.48}, "bader_charge_e": -2.48, "bader_charges_e": {"Ti1": 1.13, "C2": -0.67, "C5": -0.6, "C8": -0.14, "C10": -0.03, "C12": -0.08, "C14": -0.49, "C16": -0.19, "Cl18": -0.76, "Cl19": -0.78}, "work_function_eV": {"clean": 4.31, "with_it": 4.21}, "d_band_centre_of_the_bonded_atoms_when_clean_eV": 1.23, "largest_move_of_a_slab_atom_Å": 0.21, "poses_and_their_eV_above_it_on_the_structures_mesh": [["Ti to 4 Al and 1 Ti; C to 1 Al (×3); Cl to 1 Al (×2)", 0.0], ["Ti to 2 Al; C to 1 Al; Cl to 1 Al (×2)", 0.12], ["C to 1 Al (×2); Cl to 1 Al (×2)", 0.21]], "structure_Å": "Ti1 0.00 0.00 1.40; C2 2.26 0.34 2.07; H3 2.66 1.34 2.31; H4 1.55 0.13 2.91; C5 3.40 -0.69 2.04; H6 4.18 -0.45 2.77; H7 3.02 -1.70 2.27; C8 -1.49 4.44 2.59; H9 -2.29 5.16 2.74; C10 -0.09 4.71 2.70; H11 0.35 5.69 2.87; C12 0.60 3.53 2.54; H13 1.68 3.41 2.59; C14 -0.35 2.44 2.27; H15 -0.23 1.53 2.90; C16 -1.67 3.08 2.34; H17 -2.61 2.53 2.34; Cl18 0.27 -2.27 2.28; Cl19 -2.27 -0.24 2.36; Ti(s) -0.22 -0.06 -1.27; Al(s) 2.18 0.80 0.00; Al(s) -2.62 -0.84 0.09; Al(s) -0.45 -2.62 0.04; Al(s) 0.03 2.50 0.06; Al(s) 4.31 -0.95 0.20"}, "doubts": ["Some of these results are doubtful; see the notes after them."], "notes_on_the_results": {"doubts": ["In DFT 2 of its 5 starts didn't stay whole, and the lowest of those became Ti(C2H4)Cl2* + (Cp)*, so this minimum may be a high and short-lived one, whose energy is no guide to how strongly the face binds it."]}, "run_times": ["a search for a fragment's poses with the learned potential PET-MAD (131 atoms): 978 s on 16 vCPUs (AMD EPYC).", "relaxations with a learned potential, and not DFT (131 atoms): 34 s on one shared H100.", "rev-vdW-DF2 relaxation of a slab, 6 runs (112 to 131 atoms): 39 to 1,364 s each on 16 vCPUs (AMD EPYC, Intel Xeon).", "rev-vdW-DF2 single point on a slab, with a search for lower electronic states, 3 runs (112 to 131 atoms): 21 to 207 s each on 16 vCPUs (AMD EPYC).", "r²SCAN+rVV10 single point on a slab, with a search for lower electronic states, 2 runs (112 to 131 atoms): 121 to 175 s each on 16 vCPUs (AMD EPYC, Intel Xeon).", "optB88-vdW single point on a slab, with a search for lower electronic states, 2 runs (112 to 131 atoms): 41 to 77 s each on 16 vCPUs (AMD EPYC, Intel Xeon).", "RPBE single point on a slab, with a search for lower electronic states, 2 runs (112 to 131 atoms): 27 to 69 s each on 16 vCPUs (AMD EPYC, Intel Xeon).", "rev-vdW-DF2 force constants of an adsorbate by finite differences in the DFT code, 4 runs (131 atoms): 550 to 2,942 s each on 16 vCPUs (AMD EPYC, Intel Xeon)."]}